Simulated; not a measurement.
{"formula": "YbCuW2O8", "space_group": "P2/c", "property": "magnetic ordering temperature, exchange couplings and magnons", "method": {"name": "r²SCAN linear response, with a classical Monte Carlo", "program": "The DFT code and UppASD 6.0.2", "known_error": "Our tests had too few crystals with such spins to give its error, but a weak ferromagnet's temperature can be over ten times too high."}, "notes": ["These values belong to the calculated collinear order, which may well not be the real one, and another order would have others.", "The spins are turned slightly, with all the electrons free to relax, and the energy is mapped on E = −Σ J e·e over pairs of unit vectors, so a positive J favours parallel spins.", "The response is on a k-mesh of 360 points, with 252 empty bands and a smearing of 0.1 eV.", "The Curie–Weiss temperature is much rougher than an ordering temperature, and can have the wrong sign where couplings compete.", "The remaining notes are on the crystal's structure and ground state.", "r²SCAN binds trivalent Yb too weakly, by about 0.6 eV for each Yb atom beyond its usual error, and divalent YbCl₂ by 0.4, in our tests against measurement. It also puts Yb's filled 4f levels too high, which narrows the gap of a compound of divalent Yb or closes it.", "r²SCAN can give a metal moments that are too large, or that the real one lacks, and can choose the wrong order."], "caution": "Some of these results are doubtful; see the notes after them.", "values": {"curie_temperature_K": null}, "structure": {"cell": {"a": 4.956, "b": 5.938, "c": 10.873, "beta": 114.53}, "sites": [["Yb", "2e", 0, 0.1738, 0.25], ["Cu", "2f", 0.5, 0.7785, 0.25], ["W", "4g", 0.2391, 0.3246, 0.9868], ["O", "4g", 0.1567, 0.4103, 0.61], ["O", "4g", 0.2169, 0.1326, 0.1084], ["O", "4g", 0.2767, 0.1421, 0.8623], ["O", "4g", 0.345, 0.3898, 0.4033]], "relaxed_in": "r²SCAN", "starting_structure": "a measured one from the Crystallography Open Database"}, "ground_state": {"method": "r²SCAN", "program": "dft", "energy_above_hull_meV_per_atom": 0, "magnetic_order": "ferromagnetic", "kind_of_order_is_decided_in_this_method": false}, "notes_on_the_results": {"notes": ["Because of the f moments of Yb, none of the figures below is given as a value.", "An oxide or a halide without a gap is often a false metal, whose couplings can be far from the real crystal's.", "In this calculation it is a metal. Its spins are Yb 0.69 and Cu 0.31 μB, with what they induce around them. Spin–orbit coupling is left out, and the functional describes the f moments of Yb badly, so what follows may be far from the truth.", "The chief couplings in meV, each with the first atom's number of such neighbours: Yb–Cu +1.97 (2 at 3.41 Å), +0.17 (2 at 4.96 Å), +0.60 (2 at 6.85 Å); Cu–Cu +0.71 (2 at 4.96 Å), +2.44 (2 at 6.04 Å), +1.52 (2 at 6.53 Å). They are chosen by strength, number and nearness, and the strongest left out is Cu–Cu +0.48 (2 at 6.22 Å).", "All of one atom's couplings add up to: Yb +6.59, Cu +16.3 meV. The model fades them out between 7 and 14 Å, and each sum is of the faded ones, though the chief couplings are given whole.", "In the model this order is stable against every small turn, so no spiral, canting or other order lies lower.", "In a classical Monte Carlo (UppASD) it orders at 38 K, against 51 K in mean field. Moments this small change their size as they turn, which the model leaves out, so the temperatures may be wrong by a factor of two or more. The Curie–Weiss temperature is +26 K.", "Magnons, by UppASD's linear spin-wave theory without anisotropy: their band is 162 meV wide, and the stiffness D of ħω = Dq² is 188 meV Å², the geometric mean of three principal values that run from 110 to 340. That is an exchange stiffness A of 0.52 pJ/m. The higher magnons would be broadened by the electrons' spin flips.", "The remaining notes are on the crystal's structure and ground state.", "The magnetic order is undecided, since the lowest states are too close to rank with confidence.", "The ground state's Fermi level lies about 0.2 eV below a gap of about 1.3 eV, with 2 holes between them for every 24 atoms.", "With an open 4f shell on Yb, the crystal may really have a gap: in our tests r²SCAN left none in NaYbS₂, to which HSE06 gave 2.2 eV."]}, "run_times": {"this_property": ["r²SCAN single point (24 atoms, 48 k-points, spin-polarised, light settings): 35 s on 16 vCPUs (AMD EPYC).", "r²SCAN single point with exchange couplings (24 atoms, 360 k-points, spin-polarised): 83 min on 32 vCPUs (AMD EPYC).", "UppASD, classical Heisenberg Monte Carlo temperature scan with the model's ground state and spin waves (4 spins and 322 couplings per cell, supercells of some thousands of spins): 32 s on 16 vCPUs (AMD EPYC).", "Together these used 45 vCPU-hours."]}}